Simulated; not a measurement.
{"formula": "NaTiP2O7", "space_group": "P2_1/c", "property": "dielectric response", "method": {"name": "r²SCAN+U (U = 1.4 eV on Ti) finite displacements for the vibrations and the Born charges, by forces and Berry phases, and HSE06 perturbation theory for the electronic permittivity, at 0 K, in its magnetic order", "program": "dft", "known_error": "In our tests of this method on magnetic insulators in which HSE06 gave a value, most of them with a U, the electronic permittivity was typically 5% from the measured one (12 crystals, whose mean errors reached 10%), and the static one typically 7% (15, many measured at room temperature, whose mean errors reached 21%)."}, "notes": ["Perturbation theory here doesn't take r²SCAN with spin, so the electronic permittivity is HSE06's, on the same structure.", "The indices and the reflectance, at normal incidence, hold well below the gap and above the vibrations, and the polarisability is by Clausius and Mossotti's relation. A single permittivity is a mean over directions, and the single index and the reflectance follow from the mean electronic permittivity. The principal indices are listed lowest first, and the birefringence is their spread.", "Tensors have x along a and y in the plane of a and b, and a Born tensor is that of the atom at its site's listed position, with a row for each direction of the field. An element's sites are numbered in the structure's order.", "The listed frequencies are harmonic, at Γ and transverse, with each degenerate set given once. Stability away from Γ wasn't calculated.", "The remaining notes are on the crystal's structure and ground state.", "r²SCAN+U can choose the wrong magnetic order, or give one to a crystal that really has none.", "A U can give moments to a compound with one d electron that really has none, as it does the metal SrVO₃, and VO₂, whose ions really pair."], "caution": "The crystal's structure or ground state is in some doubt; see the notes after the results.", "structure": {"cell": {"a": 7.408, "b": 7.916, "c": 9.787, "beta": 111.8}, "sites": [["Na", "4e", 0.2158, 0.0216, 0.2108], ["Ti", "4e", 0.2392, 0.0082, 0.7508], ["P", "4e", 0.1729, 0.713, 0.9552], ["P", "4e", 0.4273, 0.2447, 0.0433], ["O", "4e", 0.036, 0.5836, 0.8552], ["O", "4e", 0.1284, 0.607, 0.3969], ["O", "4e", 0.1953, 0.704, 0.1154], ["O", "4e", 0.3172, 0.2171, 0.8796], ["O", "4e", 0.3218, 0.1356, 0.6059], ["O", "4e", 0.3742, 0.6578, 0.939], ["O", "4e", 0.4845, 0.0816, 0.132]], "relaxed_in": "r²SCAN+U (U = 1.4 eV on Ti)", "starting_structure": "a calculated one from the Materials Project"}, "values": {"static_permittivity": 8.7, "electronic_permittivity": 2.75, "ionic_permittivity": 5.95, "refractive_index": 1.66, "principal_refractive_indices": [1.64, 1.657, 1.676], "birefringence": 0.036, "reflectance_below_the_gap": 0.061, "electronic_polarisability_Å3_per_formula_unit": 11.7, "static_permittivity_tensor": [[7.26, 0, 0.91], [0, 10.2, 0], [0.91, 0, 8.61]], "electronic_permittivity_tensor": [[2.69, 0, 0.02], [0, 2.75, 0], [0.02, 0, 2.81]], "born_charges_e": [{"site": "Na", "mean": 1.16, "tensor": [[1.17, 0.03, -0.06], [-0.01, 1.2, 0], [-0.04, 0.08, 1.1]]}, {"site": "Ti", "mean": 3.88, "tensor": [[3.62, -0.01, 0.12], [-0.12, 3.8, -0.6], [0.33, 0.46, 4.21]]}, {"site": "P1", "mean": 3.8, "tensor": [[3.85, 0.76, 0.15], [0.65, 3.66, -0.51], [0.08, -0.1, 3.89]]}, {"site": "P2", "mean": 3.88, "tensor": [[3.89, -0.34, 0.17], [-0.36, 3.77, 0.5], [-0.22, 0.1, 4.0]]}, {"site": "O1", "mean": -1.93, "tensor": [[-2.26, -1.0, -0.99], [-0.78, -1.7, -0.65], [-0.78, -0.61, -1.83]]}, {"site": "O2", "mean": -1.74, "tensor": [[-1.42, 0.41, 0.22], [0.4, -2.19, -0.82], [0.25, -0.59, -1.61]]}, {"site": "O3", "mean": -1.77, "tensor": [[-1.13, -0.28, 0.38], [-0.24, -1.65, 0.67], [0.31, 0.6, -2.54]]}, {"site": "O4", "mean": -1.85, "tensor": [[-1.1, -0.06, -0.31], [-0.01, -1.75, -0.8], [-0.19, -0.85, -2.7]]}, {"site": "O5", "mean": -1.88, "tensor": [[-1.97, -0.99, 0.7], [-0.95, -1.91, 0.74], [0.71, 0.66, -1.75]]}, {"site": "O6", "mean": -1.84, "tensor": [[-3.18, -0.27, -0.04], [-0.45, -1.28, -0.03], [-0.04, -0.01, -1.07]]}, {"site": "O7", "mean": -1.72, "tensor": [[-1.48, 0.39, -0.34], [0.48, -1.96, 0.62], [-0.4, 0.57, -1.71]]}], "infrared_active_frequencies_cm-1": [75, 80, 89, 92, 126, 136, 140, 149, 149, 162, 178, 186, 195, 197, 204, 216, 219, 223, 226, 233, 268, 279, 289, 293, 310, 319, 329, 335, 343, 366, 375, 399, 424, 428, 430, 480, 483, 507, 522, 538, 542, 561, 568, 591, 591, 619, 625, 725, 730, 901, 924, 1021, 1024, 1038, 1040, 1072, 1084, 1091, 1092, 1146, 1155, 1210, 1249], "permittivity_that_each_adds": [0.44, 1.18, 0.04, 0.12, 0.03, 0.04, 0.08, 0.13, 0.04, 0.05, 0.0, 0.2, 0.0, 0.09, 0.06, 0.06, 0.0, 0.14, 0.08, 0.07, 0.01, 0.07, 0.03, 0.33, 0.03, 0.11, 0.19, 0.66, 0.01, 0.15, 0.21, 0.02, 0.11, 0.04, 0.03, 0.0, 0.0, 0.19, 0.0, 0.0, 0.04, 0.04, 0.0, 0.01, 0.03, 0.07, 0.0, 0.02, 0.01, 0.17, 0.02, 0.0, 0.02, 0.05, 0.0, 0.09, 0.01, 0.01, 0.22, 0.04, 0.04, 0.02, 0.01], "other_optical_frequencies_cm-1": [66, 82, 84, 96, 97, 115, 127, 131, 144, 146, 152, 158, 164, 165, 176, 186, 186, 192, 208, 211, 218, 221, 238, 262, 276, 290, 293, 303, 317, 332, 357, 371, 372, 381, 411, 421, 440, 451, 480, 502, 513, 513, 531, 537, 562, 565, 565, 610, 621, 630, 740, 748, 925, 926, 1014, 1020, 1035, 1039, 1065, 1065, 1087, 1101, 1106, 1122, 1173, 1251], "highest_polar_longitudinal_frequency_cm-1": 1268}, "ground_state": {"method": "r²SCAN+U", "program": "dft", "energy_above_hull_meV_per_atom": 0, "magnetic_order": "ferromagnetic", "kind_of_order_is_decided_in_this_method": false}, "notes_on_the_results": {"notes": ["Of the 5.95 that the ions add to the mean permittivity, 1.18 comes from the vibration at 80 cm⁻¹ (kinetic energy 87% Na) and 0.66 from that at 335 cm⁻¹ (58% Ti and 37% O). The lowest vibration that adds 0.1 or more is at 75 cm⁻¹ (74% Na and 17% O), and adds 0.44. The polar vibrations' mean frequency, weighted by what each adds and taken over inverse squares, is 133 cm⁻¹.", "The lowest optical vibration's kinetic energy is 55% O, 22% Na and 21% P, and the highest one's 62% O and 38% P.", "The structure's symmetry forbids piezoelectricity.", "For comparison, the crystal was relaxed again and calculated wholly in PBEsol, with a U of 4 eV on Ti. Its volume there is 1.1% larger. Its gap on the k-mesh is then 3.02 eV. That gives a mean electronic permittivity of 2.95 and a static one of 9.44, with the lowest vibration at 64 cm⁻¹. That relaxation, and any run in PBEsol with phonons or Berry phases, count in this record's times, but not in its values.", "The remaining notes are on the crystal's structure and ground state.", "The magnetic order is undecided, since the lowest states are too close to rank with confidence.", "The gap depends on the order: in r²SCAN+U and on the same k-points, another state, with opposed spins and no net moment, has a gap that is 0.12 eV wider."]}, "run_times": {"this_property": ["r²SCAN+U finite-difference Γ-point phonons with their ground state (44 atoms, 30 k-points, spin-polarised): 30 min on 16 vCPUs (AMD EPYC).", "r²SCAN+U single point with Berry-phase polarisation, 67 runs (44 atoms, 48 k-points, spin-polarised): 43 s to 3.6 min each on 16 vCPUs, summing to 2.3 h.", "HSE06 single point (44 atoms, 12 k-points, spin-polarised): 14 min on 16 vCPUs (Intel Xeon).", "HSE06 DFPT permittivity and Born charges with their ground state (44 atoms, 12 k-points, further k-points of its own for the field's response, spin-polarised): 22 min on 32 vCPUs (Intel Xeon).", "PBEsol+U single point, 3 runs (44 atoms, spin-polarised): from 16 s (3×3×3 k-mesh) to 62 s (72 k-points) on 16 vCPUs (Intel Xeon), summing to 1.8 min.", "PBEsol+U search for the lowest filling of the orbitals (44 atoms, 6 k-points, spin-polarised, light settings): 9.8 min on 4 vCPUs (Intel Xeon).", "PBEsol+U relaxation (44 atoms, 3×3×3 k-mesh, spin-polarised, 7 steps): 53 s on 16 vCPUs (Intel Xeon).", "PBEsol+U single point with band energies, 2 runs (44 atoms, 72 k-points, spin-polarised): 55 s (bands at 6 k-points) and 1.8 min (bands at 76 k-points) on 16 vCPUs (Intel Xeon).", "PBEsol+U DFPT Γ-point phonons, permittivity and Born charges with their ground state (44 atoms, 3×3×3 k-mesh, spin-polarised): 3.2 h on 16 vCPUs (Intel Xeon).", "Together these used 114 vCPU-hours."]}}